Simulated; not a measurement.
{"material": "amorphous Nb₃₄Te₆₆ oxide", "family": "optical oxide films and glasses", "design": {"base": "Te", "second": "Nb", "second_percent": 34, "third": null, "third_percent": 0, "fourth": null, "fourth_percent": 0}, "nominal_atomic_percent": {"Nb": 10.73, "O": 68.45, "Te": 20.82}, "method": "One cell of this glass, which learned potentials quenched from the melt and DFT then relaxed. One cell's values scatter about the glass's. Springs kept the hot anions from pairing. So fast a quench leaves more disorder than a real glass has, and the composition may really crystallise or unmix. VASP then calculated the cells in r²SCAN+rVV10 at one k-point, without spin. A cell counts as relaxed if no force is over 0.15 eV/Å. A learned potential proposes how the ions follow a strain or a field, and directions in which it slides are pinned. That can leave one cell's modulus a fifth too high. The moduli are Voigt's averages, an upper bound. Neighbours are counted within 1.32 times the cation's usual distance to its three nearest anions, and their means are over the cations. The mean bond length averages each kind of bond's median. The formation energy is from the elements' crystals and molecules, whose runs had their own cutoff and k-meshes, with no correction. The electrons' responses are plain r²SCAN's. The spectrum is of independent electrons on a finer mesh, with the empty bands raised by HSE06's shift. Tauc's line is fitted where α is 30,000 to 200,000 per cm, and no gap is given where it ends well below the cells' lowest transitions. The index is at 633 nm, from ε∞ in a finite field, with that spectrum's dispersion.", "check_against_measurements": {"summary": "Against measurements on dense films and bulk glasses of oxides and oxynitrides, this method's mean error, and its root-mean-square error in a change, were: density 1% low and 5% (45 cases); Young's modulus 18% low and 21% (29 cases); index 1% high and 3% (34 cases); dielectric constant κ 3% low and 37% (76 cases); Tauc gap 13% low and 23% (31 cases, and 1 with no value). Over amorphous materials of all sorts, they were 1% high and 2% for 50 bond lengths, and 1% high and 13% for 53 coordination numbers. No formation energy or thermal conductivity was compared.", "properties": {"density": {"bar": "met", "least_change_taken_as_resolved": "12%"}, "Young's modulus": {"bar": "missed, with an error in a change of 21% (23% among films), against a bar of 11% and 64% for predicting no change", "least_change_taken_as_resolved": "26%"}, "refractive index": {"bar": "missed, with an error in a change of 4.1% among films, against a bar of 3.5% and 19% for predicting no change", "least_change_taken_as_resolved": "7%"}, "dielectric constant κ": {"bar": "missed, with an error in a change of 37% (45% among films), against a bar of 15% and 90% for predicting no change", "least_change_taken_as_resolved": "57%"}, "Tauc gap": {"bar": "missed, with an error in a change of 23%, against a bar of 9% and 39% for predicting no change", "least_change_taken_as_resolved": "26%"}, "mean bond length": {"bar": "missed, with an error in a change of 2.7% among films, against a bar of 2% and 22% for predicting no change", "least_change_taken_as_resolved": "4%"}, "mean coordination number": {"bar": "missed, with an error in a change of 13% (15% among films), against a bar of 10% and 69% for predicting no change", "least_change_taken_as_resolved": "17%"}}}, "atoms_in_the_cell": {"Nb": 10, "O": 67, "Te": 21}, "density_g_per_cm3": 5.288, "youngs_modulus_gpa": 50.776, "mean_coordination": 4.613, "mean_bond_length_angstrom": 1.974, "formation_energy_ev_per_atom": -1.703, "static_dielectric_constant": 25.725, "refractive_index": 2.214, "tauc_gap_ev": 3.651, "bulk_modulus_gpa": 28.487, "shear_modulus_gpa": 21.105, "electronic_dielectric_constant": 4.607, "hse06_gap_between_levels_at_gamma_ev": 3.68, "failures": [], "structure_from_the_learned_potential": {"cubic_cell_side_angstrom": 11.354, "positions_angstrom": {"Nb": [[7.301, 0.42, 3.478], [4.438, 7.182, 2.35], [7.973, 8.299, 10.629], [2.086, 5.761, 4.363], [10.49, 1.371, 9.213], [2.469, 10.977, 10.081], [4.82, 1.315, 6.061], [10.044, 4.97, 8.8], [10.972, 3.959, 5.271], [7.678, 8.715, 3.027]], "O": [[8.611, 10.506, 2.993], [2.598, 9.216, 5.955], [7.051, 7.727, 7.347], [4.136, 5.741, 9.971], [2.817, 7.097, 1.003], [3.286, 3.861, 8.202], [1.508, 4.455, 6.174], [9.961, 9.106, 10.757], [6.346, 7.436, 3.029], [5.521, 3.201, 0.439], [10.319, 4.048, 6.95], [9.656, 9.065, 6.537], [10.07, 5.193, 10.617], [2.491, 2.485, 1.565], [11.316, 5.894, 4.772], [4.949, 8.564, 1.004], [2.956, 0.668, 6.017], [2.773, 6.638, 5.788], [6.281, 7.406, 10.08], [6.227, 10.078, 2.614], [9.109, 6.533, 5.878], [9.448, 7.944, 3.61], [3.961, 8.217, 3.71], [0.708, 1.037, 8.425], [7.998, 1.955, 4.194], [8.167, 5.192, 8.18], [4.518, 2.916, 5.526], [6.515, 4.77, 4.006], [4.018, 7.844, 8.12], [0.847, 4.44, 0.718], [3.67, 5.501, 3.333], [0.429, 8.887, 1.427], [7.496, 3.867, 1.926], [9.99, 5.07, 1.989], [5.72, 0.515, 4.558], [0.908, 7.45, 10.349], [7.417, 9.904, 10.236], [8.076, 8.217, 1.127], [4.638, 1.187, 8.096], [10.99, 2.386, 2.223], [5.408, 5.613, 1.497], [9.731, 0.548, 10.787], [0.715, 4.295, 8.922], [8.305, 11.239, 5.473], [0.426, 2.259, 10.86], [9.25, 0.686, 7.88], [2.937, 1.342, 10.418], [1.412, 7.093, 3.177], [0.636, 10.666, 10.58], [2.966, 10.08, 0.339], [1.134, 10.772, 4.468], [6.775, 1.704, 6.87], [11.171, 6.503, 7.973], [5.471, 5.458, 7.51], [9.238, 7.351, 9.335], [6.885, 1.173, 1.719], [11.285, 2.162, 4.918], [4.58, 10.293, 9.815], [3.659, 10.976, 2.745], [9.684, 3.076, 9.217], [5.164, 10.118, 6.788], [9.247, 4.135, 4.395], [7.267, 8.937, 4.973], [0.969, 0.022, 1.934], [2.379, 10.277, 8.334], [1.262, 3.999, 3.726], [6.12, 1.118, 10.371]], "Te": [[10.657, 10.54, 0.611], [0.925, 7.038, 1.187], [1.875, 5.308, 7.84], [7.107, 2.265, 0.182], [7.343, 5.989, 6.655], [5.487, 4.042, 2.52], [1.246, 2.092, 3.176], [10.997, 8.186, 9.163], [8.541, 1.648, 6.228], [10.44, 3.674, 0.734], [10.473, 7.665, 5.203], [4.789, 10.48, 1.245], [1.905, 10.012, 2.899], [4.961, 4.347, 8.904], [4.402, 7.706, 9.99], [7.838, 9.585, 6.643], [2.109, 3.103, 11.161], [4.335, 8.473, 6.267], [5.865, 11.298, 8.839], [8.34, 5.197, 3.124], [1.623, 10.819, 6.527]]}}, "structure_relaxed_by_dft": {"cubic_cell_side_angstrom": 11.37, "positions_angstrom": {"Nb": [[7.276, 0.458, 3.494], [4.556, 7.214, 2.285], [8.074, 8.238, 10.574], [2.067, 5.752, 4.382], [10.461, 1.404, 9.183], [2.609, 10.946, 10.151], [4.786, 1.381, 6.069], [10.062, 5.012, 8.816], [10.96, 3.978, 5.278], [7.766, 8.766, 3.008]], "O": [[8.621, 10.54, 3.024], [2.626, 9.313, 5.987], [7.063, 7.73, 7.378], [4.182, 5.706, 9.94], [2.907, 7.04, 0.953], [3.272, 3.852, 8.204], [1.494, 4.481, 6.182], [10.088, 9.003, 10.744], [6.42, 7.465, 2.959], [5.307, 3.106, 0.465], [10.326, 4.079, 6.966], [9.658, 9.132, 6.497], [10.089, 5.191, 10.655], [2.424, 2.494, 1.57], [11.315, 5.926, 4.762], [5.028, 8.621, 1.009], [2.913, 0.757, 6.127], [2.656, 6.716, 5.79], [6.361, 7.299, 10.143], [6.212, 10.112, 2.699], [9.154, 6.574, 5.962], [9.466, 7.902, 3.615], [3.927, 8.115, 3.667], [0.582, 1.076, 8.249], [7.94, 2.001, 4.196], [8.172, 5.2, 8.187], [4.447, 2.973, 5.48], [6.452, 4.792, 4.131], [4.084, 7.866, 8.141], [0.807, 4.404, 0.721], [3.763, 5.372, 3.494], [0.546, 8.86, 1.365], [7.416, 3.809, 2.017], [9.943, 5.041, 1.99], [5.655, 0.597, 4.557], [1.023, 7.446, 10.252], [7.56, 9.786, 9.994], [8.116, 8.371, 1.08], [4.658, 1.272, 8.144], [10.976, 2.379, 2.212], [5.353, 5.511, 1.623], [9.818, 0.406, 10.694], [0.717, 4.339, 8.94], [8.225, 11.305, 5.506], [0.404, 2.247, 10.826], [9.14, 0.77, 7.902], [2.897, 1.326, 10.477], [1.458, 6.974, 3.072], [0.743, 10.618, 10.573], [3.031, 10.073, 0.426], [1.185, 10.917, 4.519], [6.724, 1.82, 6.845], [11.271, 6.505, 7.927], [5.502, 5.403, 7.498], [9.37, 7.285, 9.29], [6.896, 1.163, 1.726], [11.229, 2.179, 4.908], [4.647, 10.404, 9.866], [3.65, 10.925, 2.835], [9.689, 3.131, 9.23], [5.169, 10.153, 6.769], [9.212, 4.179, 4.428], [7.295, 8.93, 4.975], [0.98, 0.007, 1.974], [2.402, 10.349, 8.365], [1.224, 3.997, 3.738], [6.353, 1.111, 10.37]], "Te": [[10.75, 10.483, 0.529], [1.015, 7.024, 1.107], [1.867, 5.343, 7.846], [6.991, 2.425, 0.292], [7.356, 6.003, 6.676], [5.251, 4.073, 2.844], [1.199, 2.088, 3.176], [11.109, 8.186, 9.111], [8.491, 1.703, 6.23], [10.41, 3.672, 0.725], [10.48, 7.67, 5.224], [4.805, 10.522, 1.335], [1.877, 10.044, 2.991], [4.964, 4.275, 8.869], [4.487, 7.623, 9.99], [7.834, 9.601, 6.64], [2.067, 3.093, 11.173], [4.333, 8.537, 6.282], [5.911, 0.048, 8.865], [8.279, 5.145, 3.101], [1.607, 10.892, 6.61]]}}, "run_times": ["melt and quench on the learned potential PET-MAD-S 1.6 (with VASP's single points, to correct its pressure), 6 runs (98 to 102 atoms): 7,329 to 10,074 s each on 4 vCPUs (AMD EPYC).", "r²SCAN+rVV10 relaxation in VASP, 6 runs (98 to 102 atoms): 715 to 2,397 s each on 16 vCPUs (AMD EPYC, Intel Xeon).", "r²SCAN response to a field in VASP, 4 runs (98 to 102 atoms): 2,043 to 2,975 s each on 16 vCPUs (AMD EPYC, Intel Xeon).", "r²SCAN+rVV10 force constants in VASP, 4 runs (98 to 102 atoms): 529 to 954 s each on 16 vCPUs (AMD EPYC, Intel Xeon).", "r²SCAN+rVV10 elastic constants in VASP, 6 runs (98 to 102 atoms): 858 to 1,390 s each on 16 vCPUs (AMD EPYC, Intel Xeon).", "HSE06 levels in VASP, 4 runs (98 to 102 atoms): 214 to 355 s each on 16 vCPUs (AMD EPYC, Intel Xeon).", "r²SCAN optical spectrum in VASP, 4 runs (98 to 102 atoms): 550 to 1,956 s each on 16 vCPUs (AMD EPYC, Intel Xeon)."]}